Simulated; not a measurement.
{"formula": "CuPt3O6", "space_group": "Cmmm", "property": "plasma frequency and Fermi velocity", "method": {"name": "r²SCAN+U (U = 3 eV on Cu)", "program": "The DFT code and BoltzTraP2 26.3.1", "known_error": "In our tests on 28 metals, its plasma frequencies missed the measured ones by 13% in the median and were mostly too high, most of all in the magnets Fe and FeSn, at 1.7 and 2.6 times the measured."}, "notes": ["BoltzTraP2 interpolated the bands from 1991 irreducible k-points. The sums over the Fermi surface are at 300 K, without spin–orbit coupling. The plasma frequency is Drude's, unscreened. All electrons are taken to have one mean free path λ, which isn't calculated. Correlations that make electrons heavier are left out.", "These figures depend on the U, and this method can leave a real Mott insulator metallic.", "These are the figures of the magnetic order that is given, and can change much with that order.", "The remaining notes are on the crystal's structure and ground state.", "r²SCAN+U can choose the wrong magnetic order, or give one to a crystal that really has none."], "caution": "The crystal's structure or ground state is in some doubt; see the notes after the results.", "structure": {"cell": {"a": 7.158, "b": 9.975, "c": 3.132}, "sites": [["Cu", "2a", 0, 0, 0], ["Pt", "2b", 0.5, 0, 0], ["Pt", "4f", 0.25, 0.25, 0.5], ["O", "4j", 0, 0.1471, 0.5], ["O", "8p", 0.2072, 0.3715, 0]], "relaxed_in": "r²SCAN+U (U = 3 eV on Cu)", "starting_structure": "a calculated one from the Open Quantum Materials Database"}, "values": {"plasma_frequency_eV": 1.87, "rms_fermi_velocity_1e5_m_per_s": 3.07, "resistivity_times_mean_free_path_1e-16_ohm_m2": 45.7, "lowest_plasma_frequency_eV": 0.93, "highest_plasma_frequency_eV": 2.89, "resistivity_times_mean_free_path_along_best_axis_1e-16_ohm_m2": 21.6, "resistivity_times_mean_free_path_along_worst_axis_1e-16_ohm_m2": 128, "spin_polarisation_of_current_percent": -25}, "ground_state": {"method": "r²SCAN+U", "program": "dft", "energy_above_hull_meV_per_atom": 0, "magnetic_order": "ferromagnetic", "kind_of_order_is_decided_in_this_method": false}, "notes_on_the_results": {"notes": ["The plasma frequency is 2.89 eV along c, 1.14 along a and 0.93 along b, with a root mean square of 1.87.", "The resistivity times λ is 21.6 × 10⁻¹⁶ Ω m² along c, 86.5 along a and 128 along b, with a harmonic mean of 45.7.", "The mean plasma frequency is 1.15 eV for the majority spin and 1.48 eV for the minority spin, which add in squares. In these sums the two spins have 0.04 and 0.12 states per eV and atom, with root-mean-square velocities of 3.58 and 2.85 × 10⁵ m/s. With one relaxation time, the current's spin polarisation is 25%, in favour of the minority spin.", "The remaining notes are on the crystal's structure and ground state.", "The magnetic order is undecided, since the lowest states are too close to rank with confidence.", "The crystal comes out as a metal with its U, which suits insulators: a U favours moments, and an order of charges or orbitals that would open a gap can be missed."]}, "run_times": {"this_property": ["r²SCAN+U single point with band energies, 9 runs (10 atoms, 768 k-points, spin-polarised): from 14 s (bands at 320 k-points) to 30 s (bands at 300 k-points) on 16 vCPUs, summing to 2.8 min.", "BoltzTraP2, band interpolation and Boltzmann transport, 4 runs (10 atoms, 3 bands): from 4 s (120 irreducible k-points) to 20 s (1,991 irreducible k-points) on 4 vCPUs, summing to 32 s.", "Together these used 47 vCPU-minutes."]}}